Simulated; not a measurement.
{"formula": "C9H7N7", "space_group": "Pc", "property": "refractive index and optical absorption", "method": {"name": "r²SCAN+rVV10 by independent particles, moved to HSE06's gap, without excitons, local fields, phonons or spin–orbit coupling", "program": "dft", "known_error": "In our tests on three crystals of molecules or rare-gas atoms the refractive index was 6 to 9% too high, partly because their relaxed cells are denser than the measured ones."}, "notes": ["Local fields, which are strong in a molecule or a molecular ion, would lower the index most along its bonds, and can halve the birefringence.", "The onsets rest on HSE06's gap, which is too narrow in such crystals, and leave out excitons, which lower a real edge and so take back much of that error, or reverse it. In our two tests, that gap lay 0.3 and 0.4 eV above the measured edge of absorption.", "Coordinates of k are in the reciprocal axes of the conventional cell.", "The remaining notes are on the crystal's structure and ground state.", "In a crystal of molecules, the gap in r²SCAN+rVV10 was typically 35 to 45% narrower than by G₀W₀ in our tests."], "values": {"refractive_index_at_long_wavelengths": 1.87, "electronic_permittivity": 3.49, "refractive_index_at_589_nm": 1.93, "refractive_index_at_589_nm_by_polarisation": {"at 22° from a": 1.57, "at 20° from c": 2.09, "along b": 2.09}, "birefringence_at_long_wavelengths": 0.452, "birefringence_at_589_nm": 0.515, "abbe_number": 18, "onset_of_direct_absorption_at_1_per_μm_eV": 4.4, "onset_above_band_gap_eV": 0.11, "onset_of_direct_absorption_at_10_per_μm_eV": 4.43, "direct_absorption_at_589_nm_per_μm": 0, "efficiency_of_an_ideal_solar_cell_0.5_μm_thick_by_direct_absorption_percent": 0.0}, "structure": {"cell": {"a": 3.6, "b": 7.729, "c": 15.44, "beta": 92.56}, "sites": [["C", "2a", 0, 0.0001, 0], ["C", "2a", 0.1065, 0.1382, 0.9424], ["C", "2a", 0.1165, 0.3096, 0.9713], ["C", "2a", 0.209, 0.0995, 0.8584], ["C", "2a", 0.2331, 0.4396, 0.9174], ["C", "2a", 0.3277, 0.2288, 0.804], ["C", "2a", 0.34, 0.3983, 0.8342], ["C", "2a", 0.4691, 0.4556, 0.193], ["C", "2a", 0.6233, 0.314, 0.3101], ["H", "2a", 0.0334, 0.3429, 0.0358], ["H", "2a", 0.1946, 0.0321, 0.3347], ["H", "2a", 0.2372, 0.4277, 0.4399], ["H", "2a", 0.4188, 0.1961, 0.7401], ["H", "2a", 0.3595, 0.4453, 0.6496], ["H", "2a", 0.6706, 0.282, 0.3777], ["H", "2a", 0.7488, 0.1333, 0.1057], ["N", "2a", 0.0543, 0.1682, 0.4886], ["N", "2a", 0.4682, 0.4661, 0.2812], ["N", "2a", 0.6139, 0.3074, 0.1706], ["N", "2a", 0.7142, 0.2177, 0.2451], ["N", "2a", 0.7954, 0.1353, 0.6123], ["N", "2a", 0.8416, 0.0206, 0.0765], ["N", "2a", 0.9245, 0.2472, 0.5591]], "relaxed_in": "r²SCAN+rVV10", "starting_structure": "a measured one from the Crystallography Open Database"}, "ground_state": {"method": "r²SCAN+rVV10", "program": "dft", "energy_above_hull_meV_per_atom": 274, "magnetic_order": "none"}, "notes_on_the_results": {"notes": ["Every transition is moved up by 0.75 eV, which makes the least direct gap 4.40 eV, as in HSE06. The band gap in HSE06 is 4.29 eV, and without phonons nothing is absorbed between the two.", "The transition across r²SCAN+rVV10's least direct gap, at the zone-boundary point k = (0.5, 0, 0), is allowed: its Kane energy 2|p|²/m is 1.33 eV, as a mean over polarisations.", "The polarisations' onsets lie close together: their spread, from where one reaches 1 per μm to where all do, is 0.05 eV.", "Up to 11 eV, the mean ε₂, smoothed by 0.1 eV, has 5 peaks, of which the lowest in energy and the most prominent are 11 at 4.6 eV, 3.5 at 5.9 eV, 2.7 at 7.2 eV and 2.7 at 8.2 eV.", "The remaining notes are on the crystal's structure and ground state.", "Its volume ends 5% smaller than in the measured structure from which it began. The calculation leaves out thermal and zero-point expansion."]}, "run_times": {"this_property": ["HSE06 single point with band energies (46 atoms, 18 k-points, bands at 9 k-points): 65 s on 16 vCPUs (Intel Xeon).", "r²SCAN+rVV10 single point with independent-particle optics (46 atoms, 42 k-points, 185 bands, k·p interpolation between the k-points): 49 s on 16 vCPUs (Intel Xeon).", "r²SCAN+rVV10 single point with independent-particle optics (46 atoms, 42 k-points, 1 k-point for the optics, 69 empty bands): 35 s on 16 vCPUs (Intel Xeon).", "Together these used 40 vCPU-minutes."]}}